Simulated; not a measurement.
{"material": "amorphous Zr₇₃Si₂₂W₅", "family": "amorphous metals", "design": {"base": "Zr", "second": "W", "second_percent": 5, "third": "Si", "third_percent": 22, "fourth": null, "fourth_percent": 0}, "nominal_atomic_percent": {"Si": 22.0, "W": 5.0, "Zr": 73.0}, "method": "One cell of this glass, which learned potentials quenched from the melt and DFT then relaxed. One cell's values scatter about the glass's. So fast a quench leaves more disorder than a real glass has, and the composition may really crystallise or unmix. VASP then calculated the cells in r²SCAN at one k-point, without spin. A cell counts as relaxed if no force is over 0.15 eV/Å. For the moduli, our DFT code relaxed the atoms of this cell further, to a tolerance of 0.01 eV/Å, in r²SCAN at one k-point, at VASP's volume and with spin treated as in VASP. No atom moved by more than 0.07 Å. Our DFT code then relaxed the atoms again under each of six strains, at ±1%. A cell gives no moduli if an atom then moves by over 0.15 Å. One k-point is coarse for a metal, so a finer mesh could move the moduli either way. The moduli are Voigt's averages, an upper bound. Neighbours are counted within the mean of their solid-angle shells, and their means are over the atoms. The mean bond length averages each kind of bond's median. The formation energy is from the elements' crystals and molecules, whose runs had their own cutoff and k-meshes, with no correction.", "check_against_measurements": {"summary": "Against measurements on amorphous metals, this method's mean error, and its root-mean-square error in a change, were: density 3% high and 9% (31 cases); Young's modulus 9% low and 17% (58 cases, and 2 with no value). Over amorphous materials of all sorts, they were 1% high and 2% for 50 bond lengths, and 1% high and 13% for 53 coordination numbers. No formation energy or thermal conductivity was compared. Magnetisations were compared almost only for alloys rich in Fe, Co and Ni. The spins start parallel, so a dilute alloy can keep a moment here and really be no ferromagnet, as Co₄₅Y₅₅ did, with 0.12 T. Moduli for which DFT relaxed the atoms under strain, as here, weren't compared with measurements. In those that were, a learned potential proposed how the atoms shift, which relaxes them less fully, and so gives stiffer values. So this record's method is probably further below measured moduli, on average, than that comparison shows.", "properties": {"density": {"bar": "missed, with an error in a change of 9%, against a bar of 5.5% and 80% for predicting no change", "least_change_taken_as_resolved": "10%"}, "Young's modulus": {"bar": "unchecked", "least_change_taken_as_resolved": "22%"}}}, "atoms_in_the_cell": {"Si": 22, "W": 5, "Zr": 73}, "density_g_per_cm3": 6.553, "youngs_modulus_gpa": 81.224, "mean_coordination": 12.1, "mean_bond_length_angstrom": 3.102, "formation_energy_ev_per_atom": -0.32, "bulk_modulus_gpa": 107.739, "shear_modulus_gpa": 29.55, "failures": [], "structure_from_the_learned_potential": {"cubic_cell_side_angstrom": 12.772, "positions_angstrom": {"Si": [[11.312, 9.696, 10.054], [6.727, 2.615, 6.506], [8.306, 12.432, 0.322], [11.038, 4.696, 11.853], [9.446, 2.357, 9.314], [10.364, 11.94, 6.832], [3.561, 3.359, 0.354], [4.068, 3.573, 9.051], [5.203, 9.71, 2.255], [8.822, 3.882, 1.829], [6.986, 4.579, 11.491], [12.173, 3.735, 6.255], [7.261, 8.103, 4.869], [2.026, 4.732, 9.573], [5.318, 4.846, 3.826], [6.785, 10.002, 10.206], [3.014, 0.762, 6.49], [10.288, 8.398, 1.059], [10.653, 9.424, 6.373], [6.385, 11.488, 7.818], [11.447, 0.731, 2.878], [7.149, 6.312, 8.569]], "W": [[5.474, 7.301, 3.266], [1.008, 6.632, 3.693], [9.103, 1.33, 2.075], [3.766, 11.313, 7.676], [2.548, 1.292, 4.114]], "Zr": [[11.939, 2.36, 10.705], [0.47, 8.582, 5.496], [4.172, 8.733, 10.405], [9.051, 7.93, 9.816], [11.43, 6.086, 5.224], [1.007, 4.757, 12.259], [9.292, 3.888, 6.739], [2.816, 8.756, 3.068], [6.204, 8.71, 7.75], [2.902, 10.307, 0.256], [5.056, 9.844, 5.035], [6.486, 5.581, 6.109], [1.537, 7.257, 10.004], [12.631, 8.884, 2.471], [10.033, 8.467, 3.866], [3.572, 6.617, 5.182], [10.969, 0.168, 0.148], [12.274, 10.202, 12.581], [8.241, 0.674, 7.538], [2.407, 2.325, 10.826], [6.792, 3.614, 8.966], [5.416, 2.262, 11.298], [5.513, 0.271, 5.384], [3.545, 0.526, 0.312], [9.996, 11.045, 2.17], [9.253, 5.116, 9.883], [9.113, 10.092, 11.887], [10.775, 12.449, 9.873], [10.643, 3.333, 3.926], [2.779, 8.78, 7.553], [8.806, 2.595, 12.043], [7.585, 8.572, 1.912], [1.299, 4.041, 4.256], [11.742, 11.165, 4.578], [8.367, 5.855, 3.686], [1.308, 5.885, 6.988], [4.324, 2.518, 2.844], [4.11, 5.302, 11.328], [0.872, 12.76, 11.832], [7.118, 11.834, 2.91], [4.042, 12.011, 2.83], [11.342, 2.906, 1.035], [7.508, 12.754, 10.451], [8.903, 6.112, 0.157], [6.005, 10.885, 12.714], [1.678, 2.87, 7.581], [7.317, 2.844, 3.907], [1.443, 0.216, 8.678], [6.64, 7.273, 11.087], [6.131, 4.807, 1.244], [8.234, 10.611, 5.577], [0.247, 1.144, 5.172], [0.878, 11.937, 2.191], [12.669, 10.766, 7.648], [1.563, 7.619, 0.305], [4.928, 1.105, 8.337], [1.432, 10.269, 10.157], [3.08, 5.522, 2.081], [9.015, 10.366, 8.541], [11.654, 5.872, 1.86], [12.107, 4.76, 8.96], [2.199, 11.263, 5.277], [6.484, 1.454, 1.097], [11.427, 1.557, 7.612], [4.212, 3.397, 6.004], [1.31, 2.192, 1.656], [4.683, 7.704, 0.552], [9.014, 7.314, 6.756], [11.602, 7.315, 11.592], [11.77, 7.728, 8.225], [4.301, 6.192, 8.329], [4.292, 11.777, 10.324], [9.413, 0.668, 4.761]]}}, "structure_relaxed_by_dft": {"cubic_cell_side_angstrom": 12.759, "positions_angstrom": {"Si": [[11.299, 9.687, 10.032], [6.675, 2.594, 6.473], [8.287, 12.441, 0.312], [11.057, 4.688, 11.816], [9.425, 2.293, 9.325], [10.303, 11.922, 6.774], [3.593, 3.377, 0.354], [4.085, 3.569, 9.023], [5.162, 9.672, 2.221], [8.998, 3.995, 1.872], [6.953, 4.585, 11.434], [12.186, 3.724, 6.296], [7.266, 8.099, 4.854], [2.012, 4.752, 9.592], [5.407, 4.847, 3.802], [6.752, 10.048, 10.217], [3.064, 0.728, 6.432], [10.252, 8.404, 1.007], [10.622, 9.306, 6.342], [6.373, 11.462, 7.74], [11.414, 0.705, 2.885], [7.059, 6.293, 8.63]], "W": [[5.429, 7.289, 3.269], [0.935, 6.593, 3.584], [9.122, 1.426, 2.0], [3.758, 11.288, 7.751], [2.526, 1.24, 4.043]], "Zr": [[11.959, 2.376, 10.628], [0.534, 8.542, 5.521], [4.14, 8.848, 10.403], [9.03, 7.891, 9.892], [11.439, 6.14, 5.328], [1.058, 4.793, 12.26], [9.28, 3.855, 6.686], [2.793, 8.682, 3.055], [6.2, 8.709, 7.77], [2.912, 10.306, 0.252], [5.06, 9.798, 5.031], [6.447, 5.647, 6.135], [1.524, 7.304, 10.019], [12.586, 8.892, 2.448], [10.015, 8.412, 3.823], [3.543, 6.558, 5.138], [10.913, 0.156, 0.084], [12.224, 10.236, 12.561], [8.206, 0.674, 7.509], [2.495, 2.288, 10.808], [6.801, 3.565, 8.954], [5.436, 2.19, 11.315], [5.588, 0.238, 5.324], [3.468, 0.552, 0.456], [9.969, 11.015, 2.159], [9.227, 5.09, 9.851], [9.1, 10.136, 11.862], [10.822, 12.406, 9.825], [10.738, 3.368, 3.921], [2.745, 8.785, 7.514], [8.781, 2.661, 12.067], [7.553, 8.469, 1.899], [1.36, 3.991, 4.379], [11.69, 11.109, 4.553], [8.364, 5.842, 3.747], [1.318, 5.864, 6.997], [4.357, 2.543, 2.842], [4.147, 5.291, 11.286], [0.919, 0.142, 11.922], [7.136, 11.674, 2.94], [4.089, 12.0, 2.89], [11.391, 2.863, 0.977], [7.547, 0.032, 10.415], [8.869, 6.11, 0.052], [6.01, 10.923, 12.72], [1.715, 2.847, 7.626], [7.392, 2.918, 3.922], [1.39, 0.181, 8.554], [6.558, 7.342, 11.07], [6.222, 4.71, 1.228], [8.242, 10.582, 5.509], [0.248, 1.136, 5.135], [0.892, 11.974, 2.203], [12.632, 10.749, 7.581], [1.545, 7.631, 0.376], [4.948, 1.096, 8.276], [1.372, 10.391, 10.187], [3.166, 5.504, 2.124], [8.956, 10.319, 8.511], [11.522, 5.876, 1.778], [12.106, 4.803, 8.999], [2.203, 11.184, 5.253], [6.415, 1.251, 1.303], [11.375, 1.523, 7.55], [4.184, 3.429, 5.953], [1.296, 2.28, 1.741], [4.637, 7.663, 0.528], [8.968, 7.219, 6.817], [11.602, 7.301, 11.552], [11.783, 7.709, 8.221], [4.228, 6.211, 8.34], [4.163, 11.889, 10.404], [9.343, 0.69, 4.716]]}}, "run_times": ["tight r²SCAN relaxation in our DFT code, 6 runs (100 atoms): 21 to 132 s each on 16 vCPUs (AMD EPYC, Intel Xeon).", "r²SCAN relaxations in our DFT code at a strain of each sign, 19 runs (100 atoms): 66 to 195 s each on 16 vCPUs (AMD EPYC, Intel Xeon)."]}